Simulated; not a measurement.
{"formula": "PdTiO4", "space_group": "I4_1md", "property": "orbital make-up of the electronic states", "method": {"name": "r²SCAN, with Löwdin's projections of the states", "program": "our DFT code", "known_error": "In our tests on 61 crystals, our DFT code and VASP agreed within 0.05 eV on a centre and 1 point on a share nine times in ten, but another choice of orbitals often changes a share by 10 to 60% of itself, and typically moves a centre by 0.1 eV, or by 0.3 for an early metal's d and 0.7 for a metal's p."}, "notes": ["Our DFT code projects the states on free atoms' orbitals, made orthogonal by Löwdin's method, and our own script averages over energy, so counts and shares are approximate.", "A shell's centre is the mean energy of the middle 80% of its filled states, over all its element's atoms, and its marks are the means around their 10% and 90% points. Its count includes its share of the bonds, so a formally empty shell has one too.", "What a shell has below the lowest energy that is counted, as in the 2s bands of N, O and F, is left out, so its count can be short.", "Energies are from the valence-band top, and states are counted down to −12 eV. A shell may have gaps between its marks, so its centre is a mean and needn't be a level. Weight in a distant band can pull a mark far out, and the centre too.", "The shares of the highest filled and the lowest empty state are means over any states that are degenerate with them. Those within 0.3 eV can differ, since a flatter band nearby can outweigh that state.", "The rest of the states lies in shells that aren't named, such as most elements' outer s, or in no orbital, as between the atoms. Most metals' empty p shells aren't projected on, so their neighbours' counts and shares take in part of that weight."], "caution": "The crystal's structure or ground state is in some doubt; see the notes after the results.", "values": {"filled_shells": {"Pd 4d": {"electrons_per_atom": 7.8, "centre_eV": -4.07, "lower_mark_eV": -6.5, "upper_mark_eV": -0.9}, "Ti 3d": {"electrons_per_atom": 1.9, "centre_eV": -3.86, "lower_mark_eV": -6.0, "upper_mark_eV": -1.4}, "O 2p": {"electrons_per_atom": 4.8, "centre_eV": -3.22, "lower_mark_eV": -6.1, "upper_mark_eV": -0.8}}, "shares_within_0.3_eV_of_the_valence_band_top_percent": {"O 2p": 70, "Pd 4d": 26, "Ti 3d": 2, "the rest": 2}, "shares_within_0.3_eV_of_the_conduction_band_bottom_percent": {"Pd 4d": 41, "O 2p": 29, "Ti 3d": 21, "the rest": 9}, "shares_of_the_highest_filled_state_percent": {"O 2p": 69, "Pd 4d": 29, "the rest": 2}, "shares_of_the_lowest_empty_state_percent": {"Pd 4d": 42, "Ti 3d": 27, "O 2p": 22, "the rest": 8}}, "structure": {"cell": {"a": 6.477, "c": 6.044}, "sites": [["Pd", "4a", 0, 0, 0], ["Ti", "4a", 0, 0, 0.4919], ["O", "8b", 0, 0.305, 0.5038], ["O", "8b", 0, 0.306, 0.99]], "relaxed_in": "r²SCAN", "starting_structure": "a calculated one from the Alexandria database"}, "ground_state": {"method": "r²SCAN", "program": "our DFT code", "energy_above_hull_meV_per_atom": 27, "magnetic_order": "none"}, "notes_on_the_results": {"notes": ["The remaining notes are on the crystal's structure and ground state.", "In our tests on compounds of Rh, Ir, Pd, Pt or Au with oxygen or a halogen, so narrow a gap in r²SCAN was typically 45 to 65% narrower than HSE06's, which may itself be too wide."]}, "run_times": {"this_property": ["Our DFT code, r²SCAN single point with density of states (12 atoms, 7×7×7 k-mesh, 13×13×13 k-mesh for the density of states): 21 s on 16 vCPUs (AMD EPYC)."]}}